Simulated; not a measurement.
{"formula": "InAl3P4", "space_group": "P-43m", "property": "a dopant's or impurity's charge states, levels and formation energy", "of": {"defect": "Ir on Al's site"}, "series": ["Guests on Al's site in InAl3P4 (P-43m)", "Ir on Al's site in different crystals"], "results": {"r²SCAN": {"method": {"name": "r²SCAN supercell at one k-point, searched from several starting structures in PBEsol, corrected for its size, and set against HSE06's band edges, with the energies of the states that are stable or nearly so from a larger supercell of 96 atoms", "program": "VASP 6.6.1 for the supercells and the alignment of the band edges, and our DFT code for the host's permittivities, gap in HSE06 and competing phases, with our own scripts for the search, the relaxations and the size correction", "known_error": "As it's run here, against 33 measured levels of 4d and 5d metals on a site (21 in Si or Ge), this method was 0.18 eV off on average, or 14% of the gap (35% at worst), and mostly too high, where guessing mid-gap is 26% off. Any that it didn't find in the gap (5) count as at its edge. That passed our mark. The tests of the method as it's run here weren't blind: the calculation, and our rules for which values count, were refined after results on those cases had been seen, though nothing was fitted to them. Formation energies were checked only for 8 interstitial 3d metals in Si, and were 0.43 eV (16%) from measured ones on average, and mostly too low.", "formation_energies": "They are VASP's, all shifted by under 0.01 eV, which is our DFT code's difference from it on single points at a charge of 0, each with its own elements. That is because VASP's PAW files here are lighter."}, "values": {"host_band_gap_in_HSE06_eV": 2.4, "stable_charges": [2, 1, 0, -1, -2], "transition_levels": [{"charges": "+2/+1", "above_valence_band_eV": 0.38, "below_conduction_band_eV": 2.02}, {"charges": "+1/0", "above_valence_band_eV": 0.95, "below_conduction_band_eV": 1.45}, {"charges": "0/-1", "above_valence_band_eV": 1.67, "below_conduction_band_eV": 0.73}, {"charges": "-1/-2", "above_valence_band_eV": 2.22, "below_conduction_band_eV": 0.18}], "formation_energy_with_fermi_level_at_valence_band_top_eV": {"+2": 1.6, "+1": 1.98, "0": 2.93, "-1": 4.6, "-2": 6.82, "-3": 9.8}, "formation_energy_with_fermi_level_in_mid_gap_eV": 2.93, "growth_for_these_energies": {"favours_the_defect": "most", "chemical_potentials_from_elements_at_0_K_eV": {"Ir": -1.21, "Al": -0.86}, "in_equilibrium_with": ["the phases into which the crystal would decompose, in its place", "solid AlP from the Materials Project", "solid IrP₂ from the Materials Project", "solid IrAl from the Materials Project"]}, "unpaired_electrons": {"+2": 0, "+1": 1, "0": null, "-1": null, "-2": null}, "capture_of_a_carrier": {"charge_before": 1, "captures": "electron", "zero_phonon_line_eV": 1.45, "relaxation_energy_eV": 0.16, "mean_phonon_energy_meV": 36, "huang_rhys_factor": 4.3, "classical_barrier_to_nonradiative_capture_eV": 2.69, "emission_peak_if_radiative_eV": 1.29, "emission_width_at_300_K_eV": 0.23}}, "bader_charges": {"method": "Bader's partition of r²SCAN's density in our DFT code, on VASP's structures and spins, in units of e. They are usually much smaller than formal charges.", "by_the_cell's_charge": {"+2": {"guest": -0.13, "nearest_neighbours": [{"element": "P", "count": 4, "mean_charge": -1.05, "in_the_perfect_crystal": -1.89}]}, "+1": {"guest": -0.12, "nearest_neighbours": [{"element": "P", "count": 4, "mean_charge": -1.17, "in_the_perfect_crystal": -1.89}]}, "0": {"guest": -0.17, "nearest_neighbours": [{"element": "P", "count": 4, "mean_charge": -1.26, "in_the_perfect_crystal": -1.89}]}, "−1": {"guest": -0.22, "nearest_neighbours": [{"element": "P", "count": 4, "mean_charge": -1.37, "in_the_perfect_crystal": -1.89}]}, "−2": {"guest": -0.3, "nearest_neighbours": [{"element": "P", "count": 4, "mean_charge": -1.46, "in_the_perfect_crystal": -1.89}]}}}, "second_code": {"method": "Our DFT code repeated the stable states in r²SCAN as single points on VASP's structures and spins, with its own PAW files and its own energies of the elements. It then searched each for a lower electronic state, with the spin free and the atoms held. The structures, the band edges, any change in a larger supercell and any hydrogen-like estimate are taken from the first calculation, so those aren't checked.", "levels_above_valence_band": {"(+2/+1)": {"VASP_eV": 0.38, "dft_eV": 0.4, "difference_as_percent_of_the_gap": 0.7}, "(+1/0)": {"VASP_eV": 0.95, "dft_eV": 0.96, "difference_as_percent_of_the_gap": 0.1}, "(0/−1)": {"VASP_eV": 1.67, "dft_eV": 1.67, "difference_as_percent_of_the_gap": 0.0}, "(−1/−2)": {"VASP_eV": 2.22, "dft_eV": 2.22, "difference_as_percent_of_the_gap": 0.0}}, "formation_energy_from_the_elements_in_mid_gap": {"VASP_eV": 2.58, "dft_eV": 2.58, "difference_as_percent": -0.2}, "search_by_charge": {"+2": "It found no state more than 0.05 eV lower.", "+1": "It found no state more than 0.05 eV lower.", "0": "It found no state more than 0.05 eV lower.", "−1": "It found no state more than 0.05 eV lower.", "−2": "It found no state more than 0.05 eV lower."}}, "g0w0": {"method": "Our DFT code ran G₀W₀ from r²SCAN, without spin–orbit coupling, on the host's own cell, with a k-mesh of 3×3×3, and on the defect's closed shells, with the supercell's 48 sites and one k-point. A closed shell's quasiparticle gives the level with the atoms held, and our own code corrects that for the cell's size, taking its charge as a point. VASP's energy of the relaxation that follows is added where an electron leaves, and subtracted where one arrives. A level that takes several electrons at once is the mean of its steps. These levels weren't converged in the cell's size or checked against measurements, and a d or f level can depend strongly on the functional from which G₀W₀ starts.", "host's_gap_eV": 2.68, "levels": {"(+2/+1)": {"r²SCAN's_level_as_percent_of_HSE06's_gap": 16, "G₀W₀'s_level_above_its_valence_band_eV": 0.38, "as_percent_of_its_gap": 14, "steps": [{"from_charge": 2, "to_charge": 1, "G₀W₀'s_level_with_the_atoms_held_eV": 0.44, "r²SCAN's_relaxation_energy_eV": 0.17, "change_in_a_larger_supercell_eV": 0.12}]}, "(+1/0)": {"r²SCAN's_level_as_percent_of_HSE06's_gap": 40, "doubt": "Our DFT code warned of this quasiparticle, or it mixes several of r²SCAN's orbitals.", "G₀W₀'s_level_above_its_valence_band_eV": 1.04, "as_percent_of_its_gap": 39, "steps": [{"from_charge": 0, "to_charge": 1, "G₀W₀'s_level_with_the_atoms_held_eV": 0.84, "r²SCAN's_relaxation_energy_eV": 0.14, "change_in_a_larger_supercell_eV": 0.05}]}, "(0/−1)": {"r²SCAN's_level_as_percent_of_HSE06's_gap": 70, "G₀W₀'s_level_above_its_valence_band_eV": 1.77, "as_percent_of_its_gap": 66, "steps": [{"from_charge": 0, "to_charge": -1, "G₀W₀'s_level_with_the_atoms_held_eV": 1.96, "r²SCAN's_relaxation_energy_eV": 0.2, "change_in_a_larger_supercell_eV": 0.01}]}}}}, "HSE06": {"method": {"name": "HSE06 supercell at one k-point, with the atoms relaxed from where r²SCAN left them after a search in PBEsol, and corrected for its size, with r²SCAN's changes of energy in a larger supercell of 96 atoms", "program": "Our DFT code, after the semilocal runs in VASP 6.6.1, with our own scripts for the search, the relaxations and the size correction", "known_error": "As it's run here, against 33 measured levels of 4d and 5d metals on a site (21 in Si or Ge), this method was 0.12 eV off on average, or 10% of the gap (32% at worst), and mostly too high, where guessing mid-gap is 26% off. Any that it didn't find in the gap (6) count as at its edge. That passed our mark. The tests of the method as it's run here weren't blind: the calculation, and our rules for which values count, were refined after results on those cases had been seen, though nothing was fitted to them."}, "values": {"host_band_gap_eV": 2.4, "stable_charges": [2, 1, 0, -1, -2], "transition_levels": [{"charges": "+2/+1", "above_valence_band_eV": 0.25, "below_conduction_band_eV": 2.16}, {"charges": "+1/0", "above_valence_band_eV": 0.81, "below_conduction_band_eV": 1.59}, {"charges": "0/-1", "above_valence_band_eV": 1.61, "below_conduction_band_eV": 0.8}, {"charges": "-1/-2", "below_conduction_band_eV": 0.2}], "capture_of_a_carrier": {"charge_before": 1, "captures": "electron", "zero_phonon_line_eV": 1.59, "relaxation_energy_eV": 0.16, "mean_phonon_energy_meV": 36, "huang_rhys_factor": 4.4, "classical_barrier_to_nonradiative_capture_eV": 3.25, "emission_peak_if_radiative_eV": 1.43, "emission_width_at_300_K_eV": 0.23}}}, "DD-RSH-CAM": {"method": {"name": "DD-RSH-CAM supercell at one k-point, with the atoms relaxed from where r²SCAN left them after a search in PBEsol, and corrected for its size, with r²SCAN's changes of energy in a larger supercell of 96 atoms", "program": "Our DFT code, after the semilocal runs in VASP 6.6.1, with our own scripts for the search, the relaxations and the size correction", "known_error": "As it's run here, against 31 measured levels of 4d and 5d metals on a site (21 in Si or Ge), this method was 0.17 eV off on average, or 13% of the gap (32% at worst), and mostly too high, where guessing mid-gap is 25% off. Any that it didn't find in the gap (6) count as at its edge. That passed our mark. It gave no value for 2 more. The tests of the method as it's run here weren't blind: the calculation, and our rules for which values count, were refined after results on those cases had been seen, though nothing was fitted to them."}, "values": {"host_band_gap_eV": 2.55, "stable_charges": [2, 1, 0, -1, -2], "transition_levels": [{"charges": "+2/+1", "above_valence_band_eV": 0.32, "below_conduction_band_eV": 2.23}, {"charges": "+1/0", "above_valence_band_eV": 0.9, "below_conduction_band_eV": 1.65}, {"charges": "0/-1", "above_valence_band_eV": 1.68, "below_conduction_band_eV": 0.87}, {"charges": "-1/-2", "above_valence_band_eV": 2.27, "below_conduction_band_eV": 0.28}], "capture_of_a_carrier": {"charge_before": 1, "captures": "electron", "zero_phonon_line_eV": 1.65, "relaxation_energy_eV": 0.16, "mean_phonon_energy_meV": 35, "huang_rhys_factor": 4.5, "classical_barrier_to_nonradiative_capture_eV": 3.43, "emission_peak_if_radiative_eV": 1.49, "emission_width_at_300_K_eV": 0.23}}}}, "formation_energy_from_the_elements_in_mid_gap": {"about": "The guest comes from its element at 0 K, and any atom that it replaces returns to its own, so no compound limits their chemical potentials. The Fermi level is in the middle of HSE06's gap, and each method has its own lowest charge there. The elements have r²SCAN's structures and magnetic orders in each method, but for weak moments and moves worth under 0.05 eV, and any change that r²SCAN found in a larger supercell is added in each. Unless it's noted otherwise, the r²SCAN and rev-vdW-DF2 values are VASP's, shifted by our DFT code's difference from it on single points in r²SCAN. The HSE06 value comes from the same code and supercells as its levels, with no dispersion forces. The rev-vdW-DF2 value comes from single points in VASP on r²SCAN's structures and spins, at each charge within 0.5 eV of the lowest in r²SCAN. HSE06's and rev-vdW-DF2's formation energies haven't been checked against measurements. HSE06's value rests on elemental Ir, and a hybrid is poorly suited to a metal with partly filled d bands.", "r²SCAN": {"program": "VASP, shifted towards our DFT code", "charge": 0, "energy_eV": 2.58}, "HSE06": {"program": "our DFT code", "charge": 0, "energy_eV": 2.48, "by_charge_with_fermi_level_at_valence_band_top_eV": {"+2": 1.42, "+1": 1.66, "0": 2.48, "−1": 4.08, "−2": 6.29}}, "rev-vdW-DF2": {"program": "VASP, shifted towards our DFT code", "charge": 0, "energy_eV": 2.54}, "agreement": {"on_the_sign": "they agree", "spread_eV": 0.1, "spread_as_percent_of_the_mean_size": 4}}, "explaining_quantities": {"about": "These are for the first supercell, and the charges that came out stable, except those whose energy is only an estimate. Each functional relaxes from the last one's structure, and stops once it's predicted to gain under 8 meV more (16 in r²SCAN, after its first step), so distances may be a few hundredths of an Å off its own minimum, or still the last one's. One k-point can split bonds that should be equal, by as much as 6% for a soft centre in a narrow gap, and so a splitting of that size doesn't show a real distortion. A guest's move off its site may be false too. Orbitals are Kohn–Sham ones at the supercell's one k-point, which misses the band edges, and count from that functional's own valence-band top with no correction for the cell's charge, so they aren't transition levels. The nearest atoms needn't all be bonded.", "host_band_edges_on_r²SCAN's_structure_with_the_mean_potentials_aligned": {"r²SCAN": {"valence_band_top_eV": 0.0, "conduction_band_bottom_eV": 2.06}, "HSE06": {"valence_band_top_eV": -0.28, "conduction_band_bottom_eV": 2.12}}, "host_static_permittivity_in_r²SCAN_principal_values": [10.2, 10.2, 10.2], "r²SCAN": {"moments_and_shares": "within VASP's atomic spheres", "nearest_atoms_of_the_replaced_atom_Å": {"P": [2.38, 2.38, 2.38, 2.38]}, "by_charge": {"+2": {"nearest_atoms_Å": {"P": [2.28, 2.28, 2.29, 2.29]}, "guest_off_its_site_Å": 0.01, "largest_move_of_a_host_atom_Å": 0.11, "the_cell's_moment_μB": 0, "highest_filled_orbital": {"eV": -0.35, "percent_on_the_guest": 25}, "lowest_empty_orbital": {"eV": 0.47, "percent_on_the_guest": 48}}, "+1": {"nearest_atoms_Å": {"P": [2.3, 2.3]}, "guest_off_its_site_Å": 0.02, "largest_move_of_a_host_atom_Å": 0.12, "the_cell's_moment_μB": 1, "moment_on_the_guest_μB": 0.39, "highest_filled_orbital": {"eV": 0.33, "percent_on_the_guest": 47}, "lowest_empty_orbital": {"eV": 0.8, "percent_on_the_guest": 56}}, "0": {"is_settled": false, "nearest_atoms_Å": {"P": [2.32, 2.32]}, "guest_off_its_site_Å": 0.07, "largest_move_of_a_host_atom_Å": 0.17, "the_cell's_moment_μB": 0, "highest_filled_orbital": {"eV": 0.74, "percent_on_the_guest": 57}, "lowest_empty_orbital": {"eV": 1.34, "percent_on_the_guest": 54}}, "-1": {"is_settled": false, "nearest_atoms_Å": {"P": [2.32, 2.32, 2.33, 2.33]}, "guest_off_its_site_Å": 0.11, "largest_move_of_a_host_atom_Å": 0.16, "the_cell's_moment_μB": 1, "moment_on_the_guest_μB": 0.41, "highest_filled_orbital": {"eV": 1.17, "percent_on_the_guest": 54}, "lowest_empty_orbital": {"eV": 1.68, "percent_on_the_guest": 54}}, "-2": {"is_settled": false, "nearest_atoms_Å": {"P": [2.32, 2.32, 2.33, 2.34]}, "guest_off_its_site_Å": 0.09, "largest_move_of_a_host_atom_Å": 0.12, "the_cell's_moment_μB": 2, "moment_on_the_guest_μB": 0.81, "highest_filled_orbital": {"eV": 1.49, "percent_on_the_guest": 55}, "lowest_empty_orbital": {"eV": 2.13, "percent_on_the_guest": 61}}}}, "HSE06": {"moments_and_shares": "Hirshfeld's and Voronoi's, in our DFT code", "nearest_atoms_of_the_replaced_atom_Å": {"P": [2.38, 2.38, 2.38, 2.38]}, "by_charge": {"+2": {"nearest_atoms_Å": {"P": [2.27, 2.27, 2.27, 2.28]}, "guest_off_its_site_Å": 0.01, "largest_move_of_a_host_atom_Å": 0.12, "the_cell's_moment_μB": 0, "highest_filled_orbital": {"eV": -0.41, "percent_on_the_guest": 10}, "lowest_empty_orbital": {"eV": 0.88, "percent_on_the_guest": 28}}, "+1": {"nearest_atoms_Å": {"P": [2.29, 2.29, 2.3, 2.3]}, "guest_off_its_site_Å": 0.03, "largest_move_of_a_host_atom_Å": 0.14, "the_cell's_moment_μB": 1, "moment_on_the_guest_μB": 0.43, "highest_filled_orbital": {"eV": 0.23, "percent_on_the_guest": 24}, "lowest_empty_orbital": {"eV": 1.2, "percent_on_the_guest": 34}}, "0": {"nearest_atoms_Å": {"P": [2.3]}, "guest_off_its_site_Å": 0.08, "largest_move_of_a_host_atom_Å": 0.19, "the_cell's_moment_μB": 0, "highest_filled_orbital": {"eV": 0.61, "percent_on_the_guest": 31}, "lowest_empty_orbital": {"eV": 1.81, "percent_on_the_guest": 32}}, "-1": {"nearest_atoms_Å": {"P": [2.32, 2.33]}, "guest_off_its_site_Å": 0.13, "largest_move_of_a_host_atom_Å": 0.18, "the_cell's_moment_μB": 1, "moment_on_the_guest_μB": 0.47, "highest_filled_orbital": {"eV": 1.11, "percent_on_the_guest": 31}, "lowest_empty_orbital": {"eV": 2.18, "percent_on_the_guest": 31}}, "-2": {"nearest_atoms_Å": {"P": [2.32, 2.32, 2.33, 2.33]}, "guest_off_its_site_Å": 0.1, "largest_move_of_a_host_atom_Å": 0.13, "the_cell's_moment_μB": 2, "moment_on_the_guest_μB": 0.94, "highest_filled_orbital": {"eV": 1.48, "percent_on_the_guest": 32}, "lowest_empty_orbital": {"eV": 2.64, "percent_on_the_guest": 32}}}}, "DD-RSH-CAM": {"moments_and_shares": "Hirshfeld's and Voronoi's, in our DFT code", "nearest_atoms_of_the_replaced_atom_Å": {"P": [2.38, 2.38, 2.38, 2.38]}, "by_charge": {"+2": {"nearest_atoms_Å": {"P": [2.26, 2.26, 2.27, 2.27]}, "guest_off_its_site_Å": 0.01, "largest_move_of_a_host_atom_Å": 0.12, "the_cell's_moment_μB": 0, "highest_filled_orbital": {"eV": -0.44, "percent_on_the_guest": 7}, "lowest_empty_orbital": {"eV": 1.09, "percent_on_the_guest": 27}}, "+1": {"nearest_atoms_Å": {"P": [2.29, 2.29, 2.3, 2.3]}, "guest_off_its_site_Å": 0.03, "largest_move_of_a_host_atom_Å": 0.14, "the_cell's_moment_μB": 1, "moment_on_the_guest_μB": 0.46, "highest_filled_orbital": {"eV": 0.17, "percent_on_the_guest": 22}, "lowest_empty_orbital": {"eV": 1.44, "percent_on_the_guest": 33}}, "0": {"nearest_atoms_Å": {"P": [2.3, 2.3, 2.3]}, "guest_off_its_site_Å": 0.09, "largest_move_of_a_host_atom_Å": 0.19, "the_cell's_moment_μB": 0, "highest_filled_orbital": {"eV": 0.55, "percent_on_the_guest": 29}, "lowest_empty_orbital": {"eV": 2.03, "percent_on_the_guest": 30}}, "-1": {"nearest_atoms_Å": {"P": [2.32, 2.33]}, "guest_off_its_site_Å": 0.15, "largest_move_of_a_host_atom_Å": 0.18, "the_cell's_moment_μB": 1, "moment_on_the_guest_μB": 0.51, "highest_filled_orbital": {"eV": 1.05, "percent_on_the_guest": 28}, "lowest_empty_orbital": {"eV": 2.37, "percent_on_the_guest": 29}}, "-2": {"nearest_atoms_Å": {"P": [2.32, 2.32, 2.34, 2.34]}, "guest_off_its_site_Å": 0.11, "largest_move_of_a_host_atom_Å": 0.13, "the_cell's_moment_μB": 2, "moment_on_the_guest_μB": 1.0, "highest_filled_orbital": {"eV": 1.41, "percent_on_the_guest": 29}, "lowest_empty_orbital": {"eV": 2.89, "percent_on_the_guest": 27}}}}}, "structure": {"host": {"relaxed_in": "r²SCAN", "relaxed_by": "our DFT code", "cell": {"a": 5.579}, "sites": [["In", "1a", 0, 0, 0], ["Al", "3c", 0, 0.5, 0.5], ["P", "4e", 0.261, 0.261, 0.261]], "starting_structure": "an ordered model of a disordered alloy, made by putting other elements into a structure from the Materials Project or the Crystallography Open Database and relaxing it with the learned potential PET-OMat"}, "defect_in_r²SCAN": {"supercell_vectors_Å": [[-5.579, -5.579, 5.579], [-5.579, 5.579, 5.579], [-5.579, 0.0, -11.159]], "the_16_nearest_atoms_from_the_guest_by_charge_Å": {"+2": [["P", 1.41, 1.27, 1.26], ["P", -1.4, 1.27, -1.28], ["P", 1.4, -1.27, -1.28], ["P", -1.41, -1.28, 1.27], ["In", 0.06, -2.8, 2.78], ["In", -0.03, 2.79, 2.8], ["Al", -2.8, -2.79, -0.07], ["Al", 2.8, -2.79, 0.05], ["In", -0.05, -2.8, -2.8], ["Al", -2.8, 0.05, 2.8], ["In", 0.03, 2.79, -2.82], ["Al", -2.8, 2.81, 0.05], ["Al", 2.81, -0.06, 2.8], ["Al", 2.8, 0.06, -2.81], ["Al", -2.8, -0.06, -2.81], ["Al", 2.81, 2.81, -0.07]], "+1": [["P", 1.46, 1.28, 1.24], ["P", -1.46, 1.29, -1.24], ["P", 1.48, -1.23, -1.28], ["P", -1.48, -1.23, 1.28], ["In", 0.04, -2.72, 2.74], ["In", -0.03, -2.72, -2.74], ["In", 0.01, 2.77, 2.75], ["In", 0.0, 2.78, -2.76], ["Al", -2.83, -2.76, -0.02], ["Al", 2.84, -2.76, 0.02], ["Al", -2.82, -0.02, -2.78], ["Al", 2.83, -0.02, 2.78], ["Al", -2.83, 0.06, 2.81], ["Al", -2.82, 2.82, 0.05], ["Al", 2.84, 0.06, -2.81], ["Al", 2.82, 2.82, -0.05]], "0, not settled": [["P", 1.48, 1.3, 1.21], ["P", 1.54, -1.16, -1.28], ["P", -1.49, 1.31, -1.2], ["P", -1.54, -1.16, 1.29], ["In", -0.01, -2.63, -2.69], ["In", 0.01, -2.63, 2.7], ["In", -0.03, 2.78, -2.7], ["In", 0.04, 2.78, 2.71], ["Al", -2.85, -2.7, 0.02], ["Al", 2.86, -2.7, 0.0], ["Al", -2.83, 0.05, -2.74], ["Al", 2.83, 0.05, 2.76], ["Al", 2.87, 0.09, -2.8], ["Al", 2.83, 2.85, -0.04], ["Al", -2.87, 0.09, 2.81], ["Al", -2.83, 2.85, 0.05]], "-1, not settled": [["P", -1.53, -1.08, 1.36], ["P", 1.54, -1.09, -1.35], ["P", -1.45, 1.3, -1.27], ["P", 1.45, 1.29, 1.28], ["In", 0.03, -2.59, -2.73], ["In", -0.02, -2.59, 2.73], ["Al", -2.8, -2.61, 0.03], ["Al", 2.8, -2.61, -0.02], ["In", -0.04, 2.8, -2.73], ["In", 0.04, 2.8, 2.73], ["Al", 2.77, 2.82, 0.0], ["Al", -2.77, 2.83, 0.01], ["Al", -2.81, 0.11, -2.79], ["Al", 2.81, 0.11, 2.8], ["Al", 2.88, 0.1, -2.84], ["Al", -2.88, 0.1, 2.85]], "-2, not settled": [["P", 1.5, -1.2, -1.3], ["P", -1.5, -1.2, 1.31], ["P", -1.45, 1.34, -1.24], ["P", 1.45, 1.33, 1.25], ["In", 0.05, -2.66, -2.72], ["In", -0.04, -2.66, 2.73], ["Al", -2.81, -2.69, 0.06], ["Al", 2.81, -2.69, -0.04], ["In", -0.04, 2.8, -2.71], ["Al", -2.78, 0.11, -2.74], ["In", 0.05, 2.8, 2.72], ["Al", 2.78, 0.11, 2.76], ["Al", 2.82, 0.04, -2.77], ["Al", -2.82, 0.04, 2.78], ["Al", 2.78, 2.84, 0.02], ["Al", -2.78, 2.84, -0.01]]}}}, "notes": {"on all the methods": ["Charges from +4 to −4 were calculated, in a supercell of 48 atoms whose images lie 9.7 Å apart. There, at one mean-value k-point, away from Γ, VASP relaxed 62 defect structures with PBEsol, and then, with r²SCAN, the best at each charge that the defect held. A relaxation stops, often at its first step in the second functional, once it is predicted to gain under 4 meV more in the first or 8 meV in the second (16 after its first step), and that gain is counted. One that runs out of steps may have up to 50 meV left. The size correction (after Kumagai and Oba) uses a static permittivity of 10.2. Of the structures in PBEsol, 28 began from random distortions, at charges of +2, +1, 0, −1 and −2. Where PBEsol left other forms near the best there, the lowest few were relaxed in r²SCAN too. That stage found no clearly lower state that is counted.", "An electron that might trap itself beside it wasn't sought.", "Only the nearest neighbours are listed, so longer bonds may be left out.", "Every value leaves out spin–orbit coupling, which in r²SCAN narrows the host's gap by 0.04 eV (2%). It is strong in the 5d shell of Ir, so any level or spin that involves that shell is less sure.", "The host was relaxed with its symmetry kept. On a coarser k-mesh that both codes took, VASP's gap with the supercell's PAW files differs from our DFT code's in HSE06 by +0.001 eV (+0.1%), and in DD-RSH-CAM by +0.004 eV (+0.1%).", "DD-RSH-CAM's share of exact exchange comes from the electronic permittivity in r²SCAN, and wasn't made self-consistent. Fitted to the screening in the random-phase approximation on r²SCAN's bands, its inverse range is 1.23 Å⁻¹.", "The search can still miss a lower structure. In 91 settled defects of a random sample, twelve further random starting structures at each charge that they held lowered the least energy at some Fermi level by over 0.1 eV in 11, in r²SCAN's first supercell. The median of those falls was 0.4 eV (17% of the gap), and the largest 1.9 eV. Counting unstable charges too, 27 of 424 states fell by over 0.1 eV. This record's values include no such further random structures.", "To scale any error here, 0.1 eV is 4.2% of this crystal's gap in HSE06. The tests and other runs of ours that the methods' notes cite mostly used earlier builds of the programs."], "on r²SCAN": ["Aligned by the mean electrostatic potential, HSE06's valence-band top lies 0.28 eV below r²SCAN's, and its conduction-band bottom 0.06 eV above r²SCAN's, whose gap is 2.06 eV with the supercell's settings. Unless it is said below, a deep level stays put while those edges move, so its depth changes by that edge's shift.", "With r²SCAN, VASP also relaxed the states that are stable or nearly so in a larger supercell, of 96 atoms whose images lie 13.7 Å apart, and corrected them likewise. That changed their energies by −0.19 eV at +2, −0.07 eV at +1, −0.02 eV at 0, −0.01 eV at −1 and −0.06 eV at −2. The results include those changes, while the structures and the relaxation that follows a capture are the first cell's. Any other charge takes the change of the nearest one that was repeated. Counting from the valence-band top, the first cell alone gave (+2/+1) at 0.26 eV; (+1/0) at 0.90 eV; (0/−1) at 1.66 eV; (−1/−2) at 2.27 eV. A still larger cell might move (+2/+1) by up to as much again, either way.", "At a charge of 0, it has 4 P at 2.32 Å, where Al had 4 P at 2.38 Å. At a charge of −1, with one unpaired electron and 66% of the atoms' spin on one Ir, it has 4 P at 2.32 Å, where Al had 4 P at 2.38 Å. At a charge of +2, it has 4 P at 2.28 Å, where Al had 4 P at 2.38 Å. At a charge of −2, with two unpaired electrons and 69% of the atoms' spin on one Ir, it has 4 P at 2.33 Å, where Al had 4 P at 2.38 Å.", "These energies put the crystal 12 meV per atom above its competing phases of other formulas, which is within the functional's error, so it is taken as level with them, which narrows the chemical potentials' range or fixes them.", "At a charge of +1 the defect can capture an electron from the conduction-band bottom, which frees 1.45 eV. The atoms then move, by 1.9 amu^½ Å in mass-weighted distance, and give 0.16 eV to phonons, so the emission peaks at 1.29 eV. Of that relaxation, 0.05 eV is the correction for the cell's size, mostly for the ions' polarisation beyond it. The motion and its forces are only those within the cell. By the forces that set off that motion, the phonons' mean energy is 36 meV, and so the Huang–Rhys factor is 4.3. That makes the band 0.18 eV wide at half its height in the cold, and 0.23 eV at 300 K. The two states' parabolas cross 2.7 eV up, which is the classical barrier to capture without light. Any error in HSE06's gap passes into these energies. Stiff modes rule the phonons' mean energy, so the Huang–Rhys factor is a lower bound. This isn't the light of a transition within Ir's own d or f shells, which wasn't calculated. In our tests of an earlier version of this method in GaN, emission peaks were 0.15 to 0.9 eV too low, or 4 to 26% of its gap.", "Where Ir has a partly filled d or f shell, its levels are less sure, since r²SCAN misplaces such a shell. The spin isn't settled, since in the first supercell, with two unpaired electrons the charge of 0 lies only about 0.14 eV higher than with none; and with three unpaired electrons the charge of −1 lies only about 0.07 eV higher than with one; and with no unpaired electrons the charge of −2 lies only about 0.06 eV higher than with two. That near the conduction-band bottom, and at so high a charge, (−1/−2) may not lie in the gap at all, given the error of the correction for the cell's size.", "With the Fermi level at the valence-band top, the formation energy is 3.46 eV at a charge of +4 and 13.22 eV at −4. By these runs those charges are never stable, and in a larger cell the defect may not keep them.", "The size correction reaches 1.6 eV in the first supercell, so the energy at a charge of −3 is less sure. HSE06 often makes so wide a gap too narrow, by a few tenths of an eV or, in the widest, by over 2 eV, so levels may lie further from one edge or both than is given, and one just inside the true gap may be missed. The edges' error also passes into the formation energies of charged states, and of those with a shallow or localised carrier.", "The chemical potentials rest on energies at 0 K in r²SCAN, by our DFT code, of the elements, the host and any competing phases, each relaxed within its symmetry and searched for lower magnetic states in small cells. Those phases were picked from lists of known and predicted crystals by earlier calculations and learned potentials' estimates, so one may have been missed. Unmeasured cells that seem to be only the host with a little of the guest weren't counted."], "on HSE06": ["Our DFT code then relaxed the perfect cell and twelve of the defect's structures in HSE06, on the same lattice. The perfect cell's atoms moved by up to 0.01 Å, which gained 0.00 eV, and the defect's structures were given the same moves beforehand. The valence-band top and the gap of 2.40 eV are HSE06's by our DFT code for the crystal's own cell, whose atoms were relaxed likewise, but on a k-mesh and with its symmetry kept. That hardly changed the gap.", "At each structure's end our DFT code searched for a lower electronic state, with the net spin free. The atoms were held in that search, so it can miss a state that is lower only once they have moved. At a charge of +4 it found a state 0.06 eV lower, with a net moment of 0.0 μB, which isn't counted, since a carrier is in a band or a wide orbital there, which gains too much by exchange with itself in so small a cell.", "With r²SCAN, VASP also relaxed the states that are stable or nearly so in a larger supercell, of 96 atoms whose images lie 13.7 Å apart, and corrected them likewise. That changed their energies by −0.19 eV at +2, −0.07 eV at +1, −0.02 eV at 0, −0.01 eV at −1 and −0.06 eV at −2. HSE06 wasn't run in that cell, and its energies at those charges are given the same changes. A still larger cell might move a level by up to as much again, either way. Any other charge takes the change of the nearest one that was repeated.", "As the Fermi level rises through the gap, the defect's charge goes from +2 to +1, then 0, then −1, then −2. (+2/+1) lies 0.25 eV above the valence-band top and 2.16 eV below the conduction-band bottom. (+1/0) lies 0.81 eV above the valence-band top and 1.59 eV below the conduction-band bottom. (0/−1) lies 1.61 eV above the valence-band top and 0.80 eV below the conduction-band bottom. (−1/−2) lies 2.20 eV above the valence-band top and 0.20 eV below the conduction-band bottom.", "Counting from the valence-band top, the study from r²SCAN's energies, in the same gap, has (+2/+1) at 0.38 eV; (+1/0) at 0.95 eV; (0/−1) at 1.67 eV; (−1/−2) at 2.22 eV.", "At a charge of +1, with one unpaired electron and 43% of the atoms' spin on one Ir, it has 4 P at 2.30 Å, where Al had 4 P at 2.38 Å. At a charge of −1, with one unpaired electron and 47% of the atoms' spin on one Ir, it has 4 P at 2.32 Å, where Al had 4 P at 2.38 Å. At a charge of +2, it has 4 P at 2.27 Å, where Al had 4 P at 2.38 Å. At a charge of −2, with two unpaired electrons and 47% of the atoms' spin on one Ir, it has 4 P at 2.33 Å, where Al had 4 P at 2.38 Å.", "The defect's own relaxation in HSE06 gained 0.02 eV at +4, 0.01 eV at +3, 0.01 eV at +2, 0.01 eV at +1, 0.01 eV at 0, 0.01 eV at −1, 0.01 eV at −2, 0.01 eV at −3 and 0.01 eV at −4.", "At a charge of +1 the defect can capture an electron from the conduction-band bottom, which frees 1.59 eV. The atoms then move, by 2.0 amu^½ Å in mass-weighted distance, and give 0.16 eV to phonons, so the emission peaks at 1.43 eV. Of that relaxation, 0.05 eV is the correction for the cell's size, mostly for the ions' polarisation beyond it. The motion and its forces are only those within the cell. By the forces that set off that motion, the phonons' mean energy is 36 meV, and so the Huang–Rhys factor is 4.4. That makes the band 0.18 eV wide at half its height in the cold, and 0.23 eV at 300 K. The two states' parabolas cross 3.2 eV up, which is the classical barrier to capture without light. Any error in HSE06's gap passes into these energies. Stiff modes rule the phonons' mean energy, so the Huang–Rhys factor is a lower bound. This isn't the light of a transition within Ir's own d or f shells, which wasn't calculated. This hybrid's light, as it's calculated here, wasn't checked against measurement.", "Where Ir has a partly filled d or f shell, its levels are less sure, since its starting structures and spins come from semilocal functionals, and a hybrid too can misplace such a shell. That near the valence-band top, and at so high a charge, (+2/+1) may not lie in the gap at all, given the error of the correction for the cell's size. That near the conduction-band bottom, and at so high a charge, (−1/−2) may not lie in the gap at all, given the error of the correction for the cell's size.", "HSE06 often makes so wide a gap too narrow, by a few tenths of an eV or, in the widest, by over 2 eV, so levels may lie further from one edge or both than is given, and one just inside the true gap may be missed."], "on DD-RSH-CAM": ["Our DFT code then relaxed the perfect cell and twelve of the defect's structures in DD-RSH-CAM, on the same lattice. The perfect cell's atoms hardly moved. The valence-band top and the gap of 2.55 eV are DD-RSH-CAM's by our DFT code for the crystal's own cell, whose atoms were relaxed likewise, but on a k-mesh and with its symmetry kept. That hardly changed the gap. DD-RSH-CAM's share of exact exchange falls from 100% at short range to 13% at long range, which is the inverse of the crystal's electronic permittivity, and is half way between at 0.4 Å.", "At each structure's end our DFT code searched for a lower electronic state, with the net spin free. The atoms were held in that search, so it can miss a state that is lower only once they have moved. At a charge of +4 it found a state 0.04 eV lower, with a net moment of 0.0 μB, which isn't counted, since a carrier is in a band or a wide orbital there, which gains too much by exchange with itself in so small a cell.", "With r²SCAN, VASP also relaxed the states that are stable or nearly so in a larger supercell, of 96 atoms whose images lie 13.7 Å apart, and corrected them likewise. That changed their energies by −0.19 eV at +2, −0.07 eV at +1, −0.02 eV at 0, −0.01 eV at −1 and −0.06 eV at −2. DD-RSH-CAM wasn't run in that cell, and its energies at those charges are given the same changes. A still larger cell might move a level by up to as much again, either way. Any other charge takes the change of the nearest one that was repeated.", "As the Fermi level rises through the gap, the defect's charge goes from +2 to +1, then 0, then −1, then −2. (+2/+1) lies 0.32 eV above the valence-band top and 2.23 eV below the conduction-band bottom. (+1/0) lies 0.90 eV above the valence-band top and 1.65 eV below the conduction-band bottom. (0/−1) lies 1.68 eV above the valence-band top and 0.87 eV below the conduction-band bottom. (−1/−2) lies 2.27 eV above the valence-band top and 0.28 eV below the conduction-band bottom.", "Counting from the valence-band top, the study from r²SCAN's energies, in HSE06's gap of 2.4 eV, has (+2/+1) at 0.38 eV; (+1/0) at 0.95 eV; (0/−1) at 1.67 eV; (−1/−2) at 2.22 eV. That puts (+2/+1) 2.02 eV, (+1/0) 1.45 eV, (0/−1) 0.73 eV and (−1/−2) 0.18 eV below HSE06's conduction-band bottom.", "At a charge of 0, it has 4 P at 2.30 Å, where Al had 4 P at 2.38 Å. At a charge of +1, with one unpaired electron and 46% of the atoms' spin on one Ir, it has 4 P at 2.29 Å, where Al had 4 P at 2.38 Å. At a charge of −1, with one unpaired electron and 50% of the atoms' spin on one Ir, it has 4 P at 2.32 Å, where Al had 4 P at 2.38 Å. At a charge of +2, it has 4 P at 2.27 Å, where Al had 4 P at 2.38 Å. At a charge of −2, with two unpaired electrons and 50% of the atoms' spin on one Ir, it has 4 P at 2.33 Å, where Al had 4 P at 2.38 Å.", "The defect's own relaxation in DD-RSH-CAM gained 0.02 eV at +4, 0.01 eV at +3, 0.01 eV at +2, 0.01 eV at +1, 0.01 eV at 0, 0.01 eV at −1, 0.01 eV at −2, 0.01 eV at −3 and 0.01 eV at −4.", "At a charge of +1 the defect can capture an electron from the conduction-band bottom, which frees 1.65 eV. The atoms then move, by 2.1 amu^½ Å in mass-weighted distance, and give 0.16 eV to phonons, so the emission peaks at 1.49 eV. Of that relaxation, 0.05 eV is the correction for the cell's size, mostly for the ions' polarisation beyond it. The motion and its forces are only those within the cell. By the forces that set off that motion, the phonons' mean energy is 35 meV, and so the Huang–Rhys factor is 4.5. That makes the band 0.18 eV wide at half its height in the cold, and 0.23 eV at 300 K. The two states' parabolas cross 3.4 eV up, which is the classical barrier to capture without light. Any error in DD-RSH-CAM's gap passes into these energies. Stiff modes rule the phonons' mean energy, so the Huang–Rhys factor is a lower bound. This isn't the light of a transition within Ir's own d or f shells, which wasn't calculated. This hybrid's light, as it's calculated here, wasn't checked against measurement.", "Where Ir has a partly filled d or f shell, its levels are less sure, since its starting structures and spins come from semilocal functionals, and a hybrid too can misplace such a shell. That near the conduction-band bottom, and at so high a charge, (−1/−2) may not lie in the gap at all, given the error of the correction for the cell's size."]}, "run_times": ["HSE06 single point, with a search for lower states, in our DFT code, 2 runs (48 atoms): 66 to 155 s each on 8 vCPUs (AMD EPYC, Intel Xeon).", "HSE06 relaxation, with a search for lower states, in our DFT code, 13 runs (48 atoms): 46 to 1,614 s each on 8 vCPUs (AMD EPYC, Intel Xeon).", "HSE06 band edges of the host in our DFT code (8 atoms): 6 s on 16 vCPUs (AMD EPYC).", "HSE06 relaxation of the host's own cell in our DFT code (8 atoms): 13 s on 8 vCPUs (AMD EPYC).", "HSE06 band edges of the host in our DFT code (8 atoms): 20 s on 8 vCPUs (Intel Xeon).", "DD-RSH-CAM single point, with a search for lower states, in our DFT code, 2 runs (48 atoms): 91 to 224 s each on 8 vCPUs (AMD EPYC, Intel Xeon).", "DD-RSH-CAM relaxation, with a search for lower states, in our DFT code, 13 runs (48 atoms): 46 to 839 s each on 8 vCPUs (AMD EPYC, Intel Xeon).", "DD-RSH-CAM band edges of the host in our DFT code (8 atoms): 7 s on 16 vCPUs (AMD EPYC).", "DD-RSH-CAM relaxation of the host's own cell in our DFT code (8 atoms): 36 s on 8 vCPUs (Intel Xeon).", "DD-RSH-CAM band edges of the host in our DFT code (8 atoms): 10 s on 8 vCPUs (AMD EPYC).", "HSE06 single point of a reference in our DFT code, 2 runs (1 atoms): 9 to 16 s each on 8 vCPUs (AMD EPYC).", "r²SCAN single point, with a search for lower states, in our DFT code, 6 runs (48 atoms): 36 to 140 s each on 8 vCPUs (AMD EPYC, Intel Xeon).", "r²SCAN single point of a reference in our DFT code, 2 runs (1 atoms): 3 to 5 s each on 8 vCPUs (AMD EPYC).", "G₀W₀ of the host in our DFT code (8 atoms): 10 s on 16 vCPUs (AMD EPYC).", "G₀W₀ of a doped supercell in our DFT code, 2 runs (48 atoms): 210 to 222 s each on 16 vCPUs (Intel Xeon)."]}